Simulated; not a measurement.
{"title": "A matched pair for the selective deposition of Ru: Ru(tmm)(CO)₃, with SiMe₃(NMe₂) as the inhibitor, on Ru(0001) and on ZnO", "precursor": "Ru(tmm)(CO)₃ [tricarbonyl(trimethylenemethane)ruthenium]", "inhibitor": "SiMe₃(NMe₂) [(dimethylamino)trimethylsilane]", "co-reactant": "H₂ [hydrogen]", "series": ["Selective deposition: Ru(tmm)(CO)₃ [tricarbonyl(trimethylenemethane)ruthenium], after SiMe₃(NMe₂) [(dimethylamino)trimethylsilane], on two surfaces. The first is bare Ru(0001), and the second is each member in turn"], "method": "Plane-wave PAW DFT, on periodic slabs. Learned potentials quenched any glass and proposed the poses and paths, and r²SCAN+rVV10 refined the lowest, so it gives the structures, bond lengths and charges. The other functionals' energies are single points on those structures, with hybrids only where the slab has a gap. A lower pose or path may exist, and only a few sorts of first reaction were searched. On a layer those were up to three sorts at what is left of the surface, and one attack on the inhibitor.", "known_errors": "Such calculations failed our test of whether they predict a measured selectivity. A kinetic rule, which we fixed beforehand, turned their energies into a call of growth on one surface, on the other, or with no selectivity. It was right for 22 of 50 published cases (44%), where always saying “no selectivity” is right for 25. Of the 25 selective cases it got 6 and had 3 backwards, and it called 9 of the other 25 selective. Where all the functionals agreed it was right for 19 of 38. On 24 further cases it got 11, as does that same guess. This tests the slabs, the energies and that rule together, and says nothing of any one energy's accuracy. The simpler comparisons of rates that are given here weren't tested themselves, and neither they nor the methods' agreement should be read as a forecast of whether or where a film grows. Each surface is one small, ideal patch, which is taken to stay as it is. A rate is that of the most reactive site that was found, however scarce, so a face with few such sites can seem as reactive as one with many. Steps, grain boundaries, dirt, later reactions, the precursor's decomposition in the gas and the growth of nuclei are left out, so a ratio of first steps' rates isn't a film's selectivity. This method's transition states missed our check against measurements: r²SCAN+rVV10 put 18 of 19, mostly of small molecules on silicon and metals, lower against the gas than experiments do, and was off by 0.38 eV on average (76% of their mean size, or 3.7 decades in a rate at 250 °C), and rev-vdW-DF2 by 0.30 eV (59%). A second check judged r²SCAN+rVV10's mean errors by pass marks that we fixed beforehand. Its measurements are mostly of small molecules, and its desorptions mostly of weakly bound ones, near 200 K. The 55 free-energy barriers to desorption from metals were 22% off, mostly too high, which passes, but is no better than guessing one value for all (rev-vdW-DF2 was 30% off, mostly too low, and misses). Without Au and Ag r²SCAN+rVV10's error is 32%, which would miss. The 31 on bare oxides and graphite were 18% off, which passes (rev-vdW-DF2 was 29% off, and misses). The 20 prefactors of desorption were 1.5 decades off, mostly too high, which only just passes, but is no better than guessing one value for all. The 16 free-energy barriers to a first reaction on metals were 26% off, mostly too low, which misses (rev-vdW-DF2 was 26% off, mostly too low, and misses). The 14 free-energy barriers to a layer's decomposition on metals were 51% off, mostly too high, which misses, and is no better than guessing one value for all (rev-vdW-DF2 was 50% off, and misses). The worst was four times too high, in a perfect layer that left its fragments no free site, and 3 more layers gave no value. The 10 chances that a precursor reacts at a collision were 4.2 decades off, too high in 8, which misses, and is no better than guessing one value for all (rev-vdW-DF2 was 4.0 decades off, too high in 8, and misses). About half of those references are our estimates from the dose that saturates a face, whereas the calculation is for its best site. The 12 chances that H₂ or CH₄ reacts at a collision with a metal were 1.6 decades off, too high in 12, which passes (rev-vdW-DF2 was 1.0 decades off, too high in 10, and passes). The 43 full layers' densities were 27% off, which misses. On metals the outcome was right for 42 of 43 molecules that react on heating, and 18 of 27 that leave whole, which misses. Another 5 of its slowest cases hadn't ended. No rate was checked for a precursor of Mo, Ru or Hf, on a native oxide, or for any precursor on a layer.", "definitions": "Energies are electronic ones, in eV, with no zero-point term. A binding energy, a top and a reaction energy count from the surface and the molecule apart, and are negative where they lie lower. A reaction's top is its highest saddle, or what stands in for one, and its products may lie higher still. Its barrier is that top above the whole molecule's bound state, as it's given. No barrier was searched between that state and the gas or a path's start, so the desorption barrier is taken as the binding's size. A reaction's values are those of the site where its path was followed, and its product may lie lower at another. A table of the fastest reaction's rates takes each method's own fastest at each temperature. But on a layer each reaction's way in from the gas was followed too, and gives the top where it's the harder step. A layer's loss counts from the intact layer, with any co-reactant apart. It's that of one of the better-held molecules, so a weaker one may go sooner, and the last ones later. A method that has no value for it is given r²SCAN+rVV10's in the fates. Those and the uptakes are a freshly dosed layer's, before any co-reactant. A star marks what is bound to the surface, and ·H a molecule or ligand that has taken up a hydrogen.", "rates": {"about": "Rates are by transition-state theory, from each named method's energies on r²SCAN+rVV10's structures, with a value for each temperature. The spread is the range of the methods' logarithms. rev-vdW-DF2 and optB88-vdW are close kin, so their agreement shows little. Gases are ideal, with their translation, rigid rotation, symmetry number and spin. Calculated vibrations are r²SCAN+rVV10's harmonic ones, of the whole molecule and of the surface's light atoms that it engages. A small imaginary one counts as real, and any under 50 cm⁻¹ is raised to that. Estimated vibrations come from a rule of ours, which turns a gas's rigid motions into soft vibrations and is fitted to calculated ones, so their prefactors are only typical ones. On 919 calculated states, most of them outside that fit, it misses the free energy's thermal part by 12% on average (about 13-fold in a rate at 280 °C), and by far more with bulky ligands, so it's shifted to match a like calculated state where there is one. For a bulky precursor that is bonded or reacting on an insulator's layer, that shift instead comes from fits of ours to how tightly its structure is held, made on about 4,000 calculated states. With each face left out in turn, they miss those states' thermal part by 5% on average (about threefold in a rate at 250 °C). They're less sure in the most crowded states, and at a top that is no saddle. On a conductor's layer the same fits are used, and are less sure, since they were made on insulators. They're corrected there by half of their mean miss on the clean face, for that precursor or else for others. Every site is taken to cover 0.2 nm², to match the calculated one, to ignore its neighbours and to trap each molecule that strikes it while it's empty. Desorption follows from that by detailed balance. “At once” marks a constant over kT/h, about 10¹³ s⁻¹, where this theory fails and no spread is given. A reaction's rate is how fast an unreacted site is converted for good, if that were its only reaction. A product can fall back until its by-product leaves, or until a further step uses it up, which is assumed to take a second. Only the time that a site spends unreacted is counted, unless a reaction's note says otherwise, so a rate can exceed that step's. A layer's group that leaves as a molecule counts as lost only once it's in the gas. An H atom that splits off an arriving molecule on a metal is assumed not to return. The rate includes the wait for a molecule, so it can't exceed the collisions, and methods that all reach that limit may still differ on the barrier. Tunnelling, other conformers and a weakly bound molecule's free gliding are left out, so the spread isn't the whole error. These are single steps on an ideal face, and not rates of growth.", "celsius": [150, 250, 350], "pressures_Pa": {"precursor": 10, "inhibitor": 100, "co-reactant": 100}}, "surfaces": {"Ru(0001)": {"is": "bare Ru(0001)", "work_function_eV": {"r²SCAN+rVV10": 5.15}}, "ZnO": {"is": "hydroxylated wurtzite ZnO(0001), with 5.6 bridging OH per nm²", "note": "The slab is undoped, so the field of the crystal's spontaneous polarisation isn't screened by carriers.", "slab's_band_edges_from_the_vacuum_eV": {"r²SCAN+rVV10": {"highest_filled": -4.23, "lowest_empty": -2.67}, "HSE06-D3(BJ)": {"highest_filled": -4.99, "lowest_empty": -2.13}}}}, "precursor_on_the_clean_surfaces": {"Ru(0001)": {"cell": "1.01 nm², 64 atoms before the gas, 3×3 k-points and 540 eV", "doubts": ["Some of these results are doubtful; see the notes after them."], "whole_molecule": {"held_by": "10 bonds between its C and the face's Ru, 3 bonds between its Ru and the face's Ru and 1 bond between its O and the face's Ru", "shortest_distances_Å": {"its C to the face's Ru": 2.0, "its Ru to the face's Ru": 2.66, "its O to the face's Ru": 2.19}, "its_most_stretched_bond": "Ru–C, by 61%", "bader_charge_of_the_bound_molecule_e": -1.39, "binding_energy_eV": {"r²SCAN+rVV10": -4.17, "rev-vdW-DF2": -3.54, "optB88-vdW": -3.2, "spread": "0.97 eV (23%)"}, "vibrations": "calculated", "desorption": {"log10_prefactor_per_second_at_250_C": 18.9, "log10_rate_constant_per_second": {"r²SCAN+rVV10": [-32.3, -22.5, -15.8], "rev-vdW-DF2": [-24.7, -16.3, -10.7], "optB88-vdW": [-20.7, -13.1, -8.0], "spread": [11.6, 9.4, 7.8]}}}, "fastest_reaction_by_r²SCAN+rVV10_at_250_C": {"equation": "Ru(tmm)(CO)₃ → C₇H₅O₃Ru* + H*, by C–H scission", "doubts": ["Its top is the highest structure on the lowest way through all that DFT's search calculated, and may be no true saddle.", "Some of these results are doubtful; see the notes after them."], "sort": "scission of one of its C–H bonds", "lengths_at_its_top_Å": {"C–H, parting": 1.57}, "bader_charge_of_the_gas's_atoms_at_its_end_e": -1.74, "reaction_energy_eV": {"r²SCAN+rVV10": -4.55, "rev-vdW-DF2": -3.88, "optB88-vdW": -3.49, "spread": "1.06 eV (23%)"}, "vibrations": "calculated", "log10_prefactor_per_second_at_250_C": 13.1, "notes_on_the_results": {"doubts": ["An approximate top stands in for its transition state, so its rate is rough."]}}, "other_reactions": [{"equation": "Ru(tmm)(CO)₃ → Ru(tmm)(CO)₂* + CO*", "doubts": ["Some of these results are doubtful; see the notes after them."], "r²SCAN+rVV10": {"reaction_energy_eV": -4.26}, "notes_on_the_results": {"doubts": ["At 250 °C its product mostly falls back.", "Its top has no imaginary vibration among the atoms that were moved, so it's very flat, or needs more of the face to move.", "Its reaction energy is that of a lower form of the product, to which no way was calculated."]}}], "notes_on_the_results": {"doubts": ["The bound molecule has a bond far longer than in the gas (Ru–C, by 61%), so it's only loosely called whole. Its binding, and the barriers that count from it, are those of a molecule that has already opened or partly come apart."]}}, "ZnO": {"cell": "1.08 nm², 114 atoms before the gas, 1×1 k-points and 540 eV", "doubts": ["Some of these results are doubtful; see the notes after them."], "whole_molecule": {"held_by": "no bond or hydrogen bond, going by distances", "shortest_distances_Å": {"its H to the face's Zn": 2.56}, "bader_charge_of_the_bound_molecule_e": -0.05, "binding_energy_eV": {"r²SCAN+rVV10": -0.69, "rev-vdW-DF2": -0.46, "optB88-vdW": -0.68, "HSE06-D3(BJ)": -0.7, "ωB97M-V": -0.68, "spread": "0.24 eV (35%)"}, "vibrations": "calculated", "desorption": {"log10_prefactor_per_second_at_250_C": 17.1, "log10_rate_constant_per_second": {"r²SCAN+rVV10": [10.1, 11.4, 12.3], "rev-vdW-DF2": [12.9, "at once", "at once"], "optB88-vdW": [10.2, 11.5, 12.4], "HSE06-D3(BJ)": [10.0, 11.4, 12.3], "ωB97M-V": [10.3, 11.6, 12.5], "spread": [2.9, null, null]}}}, "fastest_reaction_by_r²SCAN+rVV10_at_250_C": {"equation": "Ru(tmm)(CO)₃ → RuC₇H₆O₃*, with new covalent bonds, and then H₂O leaves to the gas, having formed from the face's own OH groups (one of its paths)", "doubts": ["Some of these results are doubtful; see the notes after them."], "sort": "a reaction in which the face's O–H bond parts", "lengths_at_its_top_Å": {"O–H, parting": 0.96, "C–O, forming": 1.97}, "reaction_energy_with_the_by_product_in_the_gas_eV": {"r²SCAN+rVV10": -0.5, "rev-vdW-DF2": -0.3, "optB88-vdW": -0.39, "HSE06-D3(BJ)": -0.68, "spread": "0.38 eV (76%)"}, "desorption_barrier_of_the_by_product_eV": {"r²SCAN+rVV10": 1.29, "rev-vdW-DF2": 1.13, "optB88-vdW": 1.19, "HSE06-D3(BJ)": 1.22, "spread": "0.16 eV (12%)"}, "vibrations": "calculated", "log10_prefactor_per_second_at_250_C": 12.7, "notes_on_the_results": {"doubts": ["Its by-product was taken away and the rest relaxed. A short scan of any bond that held it met nothing harder than the reaction itself, but no saddle was searched for, so the rate is an upper limit."]}}, "other_reactions": [{"equation": "Ru(tmm)(CO)₃ → RuC₇H₆O₃*, with new covalent bonds, and then H₂O leaves to the gas, having formed from the face's own OH groups (one of its paths)", "doubts": ["Some of these results are doubtful; see the notes after them."], "r²SCAN+rVV10": {"reaction_energy_with_the_by_product_in_the_gas_eV": -0.5}, "notes_on_the_results": {"doubts": ["Its by-product was taken away and the rest relaxed. A short scan of any bond that held it met nothing harder than the reaction itself, but no saddle was searched for, so the rate is an upper limit."]}}, {"equation": "O–H* + Ru(tmm)(CO)₃ → O–Ru(CO)₃(tmm·H)*", "doubts": ["Some of these results are doubtful; see the notes after them."], "r²SCAN+rVV10": {"reaction_energy_eV": -0.58}, "notes_on_the_results": {"doubts": ["At 250 °C its product mostly falls back.", "A path with a saddle 0.15 eV lower was passed over, for its poorer product or its other stages.", "Its reaction energy is that of a lower form of the product, to which no way was calculated."]}}, {"equation": "Ru(tmm)(CO)₃ → Ru(tmm)(CO)₂* + CO", "r²SCAN+rVV10": {"reaction_energy_with_the_by_product_in_the_gas_eV": 0.38, "the_same_with_the_product_settled_to_a_lower_form_which_the_rates_do_not_use_eV": -0.02}}], "notes_on_the_results": {"doubts": ["The face has rearranged under the bound molecule, in that 1 of its Zn–O bonds parted. The binding includes that, and no barrier to it was searched for."]}}}, "inhibitor_on_the_clean_surfaces": {"Ru(0001)": {"cell": "1.01 nm², 64 atoms before the gas, 3×3 k-points and 510 eV", "whole_molecule": {"held_by": "1 bond between its N and the face's Ru", "shortest_distances_Å": {"its N to the face's Ru": 2.35}, "its_most_stretched_bond": "Si–N, by 5%", "bader_charge_of_the_bound_molecule_e": 0.03, "binding_energy_eV": {"r²SCAN+rVV10": -1.45, "rev-vdW-DF2": -1.1, "optB88-vdW": -1.15, "spread": "0.35 eV (24%)"}, "vibrations": "calculated", "desorption": {"log10_prefactor_per_second_at_250_C": 18.7, "log10_rate_constant_per_second": {"r²SCAN+rVV10": [1.7, 5.0, 7.2], "rev-vdW-DF2": [5.9, 8.4, 10.0], "optB88-vdW": [5.3, 7.9, 9.6], "spread": [4.2, 3.4, 2.8]}}}, "fastest_reaction_by_r²SCAN+rVV10_at_250_C": {"equation": "SiMe₃(NMe₂) → C₅H₁₄NSi* + H*, by C–H scission", "doubts": ["Some of these results are doubtful; see the notes after them."], "sort": "scission of one of its C–H bonds", "lengths_at_its_top_Å": {"C–H, parting": 1.45}, "bader_charge_of_the_gas's_atoms_at_its_end_e": -0.6, "reaction_energy_eV": {"r²SCAN+rVV10": -2.25, "rev-vdW-DF2": -1.81, "optB88-vdW": -1.68, "spread": "0.57 eV (25%)"}, "vibrations": "calculated", "log10_prefactor_per_second_at_250_C": 12.0, "notes_on_the_results": {"doubts": ["Its reaction energy is that of a lower form of the product, to which no way was calculated."]}}, "other_reactions": [{"equation": "SiMe₃(NMe₂) → SiMe₃* + NMe₂*", "doubts": ["Some of these results are doubtful; see the notes after them."], "r²SCAN+rVV10": {"reaction_energy_eV": -2.14}, "notes_on_the_results": {"doubts": ["No path was found.", "On its path the molecule comes near its periodic image, so the values include that contact.", "Its reaction energy is that of a lower form of the product, to which no way was calculated."]}}]}, "ZnO": {"cell": "1.08 nm², 114 atoms before the gas, 1×1 k-points and 540 eV", "doubts": ["Some of these results are doubtful; see the notes after them."], "whole_molecule": {"held_by": "1 bond between its N and the face's Zn", "shortest_distances_Å": {"its N to the face's Zn": 2.3}, "its_most_stretched_bond": "Si–N, by 4%", "bader_charge_of_the_bound_molecule_e": 0.02, "binding_energy_eV": {"r²SCAN+rVV10": -1.01, "rev-vdW-DF2": -0.62, "optB88-vdW": -0.89, "HSE06-D3(BJ)": -0.93, "ωB97M-V": -0.98, "spread": "0.39 eV (39%)"}, "vibrations": "calculated", "desorption": {"log10_prefactor_per_second_at_250_C": 19.0, "log10_rate_constant_per_second": {"r²SCAN+rVV10": [8.4, 10.4, 11.8], "rev-vdW-DF2": ["at once", "at once", "at once"], "optB88-vdW": [9.7, 11.5, 12.7], "HSE06-D3(BJ)": [9.2, 11.1, 12.4], "ωB97M-V": [8.7, 10.7, 12.0]}}}, "fastest_reaction_by_r²SCAN+rVV10_at_250_C": {"equation": "SiMe₃(NMe₂) → SiMe₃* + NMe₂*", "doubts": ["Some of these results are doubtful; see the notes after them."], "sort": "scission of its Si–NMe₂ bond", "lengths_at_its_top_Å": {"O–Si, forming": 3.44}, "bader_charge_of_the_gas's_atoms_at_its_end_e": 0.23, "reaction_energy_eV": {"r²SCAN+rVV10": -1.89, "rev-vdW-DF2": -1.59, "optB88-vdW": -1.82, "HSE06-D3(BJ)": -2.0, "spread": "0.41 eV (22%)"}, "vibrations": "calculated and estimated", "log10_prefactor_per_second_at_250_C": 11.6, "notes_on_the_results": {"doubts": ["Its top has no imaginary vibration among the atoms that were moved, so it's very flat, or needs more of the face to move.", "Its top is that of an earlier step, on the one way that DFT traced back from its path's start, and another way might be lower.", "Its reaction energy is that of a lower form of the product, to which no way was calculated."]}}, "other_reactions": [{"equation": "O–H* + SiMe₃(NMe₂) → O–SiMe₃* + HNMe₂", "r²SCAN+rVV10": {"reaction_energy_with_the_by_product_in_the_gas_eV": -0.9, "the_same_with_the_product_settled_to_a_lower_form_which_the_rates_do_not_use_eV": -1.03}, "notes_on_the_results": {"doubts": ["A path with a saddle 0.42 eV lower was passed over, for its poorer product or its other stages."]}}], "notes_on_the_results": {"doubts": ["The face has rearranged under the bound molecule, in that 4 of its Zn–O bonds parted. The binding includes that, and no barrier to it was searched for."]}}}, "inhibitor_layers": {"Ru(0001)": {"form": "a layer of SiC₅H₁₄N from SiMe₃(NMe₂), held by C–Ru and N–Ru bonds (SiMe₃(NMe₂) → SiC₅H₁₄N* + ½ H₂)", "molecules_in_the_cell": 3, "molecules_per_nm2": 1.9, "height_Å": 5.4, "bonds_to_the_face": {"C–Ru": {"for_each_molecule": 3.0, "mean_Å": 2.33}, "N–Ru": {"for_each_molecule": 1.0, "mean_Å": 2.34}}, "share_of_the_face_hidden_from_above": 0.8, "widest_opening_from_above_Å": 1.8, "widest_opening_with_one_missing_Å": 7.6, "energy_of_adding_the_first_eV": {"r²SCAN+rVV10": -1.65, "rev-vdW-DF2": -1.35, "optB88-vdW": -1.29, "spread": "0.36 eV (22%)"}, "loss_by_heat": {"equation": "C₅H₁₄NSi* → CH₂* + C₄H₁₂NSi*", "doubts": ["Only the scission of one of each molecule's Si–C bonds was searched. Its other bonds may part far sooner.", "Some of these results are doubtful; see the notes after them."], "reaction_energy_eV": {"r²SCAN+rVV10": -0.73, "rev-vdW-DF2": -0.68, "optB88-vdW": -0.59, "spread": "0.14 eV (19%)"}, "vibrations": "calculated and estimated", "log10_rate_of_crossing_its_top_per_molecule_per_second": {"r²SCAN+rVV10": [10.1, 10.6, 11.0], "rev-vdW-DF2": [10.3, 10.8, 11.1], "optB88-vdW": [9.4, 10.1, 10.5], "spread": [0.9, 0.7, 0.6]}, "notes_on_the_results": {"doubts": ["By r²SCAN+rVV10 at 250 °C its product mostly falls back, so its rate of crossing is an upper limit on its decomposing by this path.", "Another proposed path, which might be lower, came to nothing in DFT.", "In C₅H₁₄NSi* → CH₂* + C₄H₁₂NSi* nothing was followed to the gas. Its products were reached by no joined path, and may still lie far above their lowest places. So the molecule may decompose nearly as fast as it crosses that top.", "Its reaction energy is that of a lower form of the product, to which no way was calculated."]}}, "loss_by_H₂": {"equation": "C₅H₁₄NSi* + H₂ → SiMe₃(NMe₂) + H*", "doubts": ["Some of these results are doubtful; see the notes after them."], "reaction_energy_with_the_by_product_in_the_gas_eV": {"r²SCAN+rVV10": 0.61, "rev-vdW-DF2": 0.45, "optB88-vdW": 0.54, "spread": "0.16 eV (26%)"}, "vibrations": "calculated", "log10_rate_per_molecule_per_second": {"r²SCAN+rVV10": [-1.6, 2.5, 4.5], "rev-vdW-DF2": [1.6, 3.6, 3.9], "optB88-vdW": [2.0, 3.4, 3.5], "spread": [3.6, 1.1, 1.0]}, "notes_on_the_results": {"doubts": ["Its path passes through a minimum at -1.14 eV in r²SCAN+rVV10, and its rate includes the wait there, with another state's vibrations standing in for that minimum's.", "This is of H₂'s binding. The face has rearranged under the bound molecule, in that 2 of its Ru–C and 1 of its Ru–H bonds parted. The binding includes that, and no barrier to it was searched for.", "This is of H₂'s binding. The bound molecule has a bond far longer than in the gas (H–H, by 31%), so it's only loosely called whole.", "The layer is crowded, in that its weakest molecule gains 0.4 eV less than a lone one in r²SCAN+rVV10. Any one molecule's loss can relieve that, so a fast loss may only thin the layer."]}}}, "ZnO": {"form": "a layer of SiC₃H₉ from SiMe₃(NMe₂), held by Si–O bonds, in place of some of the face's H (SiMe₃(NMe₂) + H* → SiC₃H₉* + C₂H₇N)", "molecules_in_the_cell": 4, "molecules_per_nm2": 2.8, "height_Å": 3.6, "bonds_to_the_face": {"Si–O": {"for_each_molecule": 1.0, "mean_Å": 1.63}}, "share_of_the_face_hidden_from_above": 0.9, "widest_opening_from_above_Å": 0.9, "widest_opening_with_one_missing_Å": 5.7, "face's_protons_left_in_the_cell": {"O–H": 4}, "energy_of_adding_the_first_eV": {"r²SCAN+rVV10": -1.04, "rev-vdW-DF2": -0.88, "optB88-vdW": -1.02, "HSE06-D3(BJ)": -1.12, "ωB97M-V": -1.05, "spread": "0.24 eV (23%)"}, "loss_by_heat": {"equation": "C₃H₉OSi* + H* → C₃H₁₀OSi", "doubts": ["Some of these results are doubtful; see the notes after them."], "note": "In r²SCAN+rVV10 its top is crossed far faster than this, and the rate is set by the escape of what leaves.", "reaction_energy_with_the_by_product_adsorbed_eV": {"r²SCAN+rVV10": 1.19, "rev-vdW-DF2": 0.95, "optB88-vdW": 1.01, "HSE06-D3(BJ)": 1.17, "spread": "0.24 eV (20%)"}, "reaction_energy_with_the_by_product_in_the_gas_eV": {"r²SCAN+rVV10": 2.76, "rev-vdW-DF2": 2.33, "optB88-vdW": 2.65, "HSE06-D3(BJ)": 2.84, "spread": "0.51 eV (18%)"}, "vibrations": "calculated", "log10_rate_per_molecule_per_second": {"r²SCAN+rVV10": [-13.7, -7.6, -3.5], "rev-vdW-DF2": [-8.5, -3.4, 0.0], "optB88-vdW": [-12.4, -6.5, -2.6], "HSE06-D3(BJ)": [-14.6, -8.4, -4.1], "spread": [6.1, 5.0, 4.1]}, "notes_on_the_results": {"doubts": ["Its saddle is very loose, or another motion's."]}}, "notes_on_the_results": {"doubts": ["The direct exchange is slow. This form is taken to come instead from the faster scission of the Si–N bond, whose amide then takes a proton of the face's and leaves as the amine, by steps whose barriers weren't calculated."]}}}, "precursor_on_a_full_layer": {"Ru(0001)": {"note": "These take the layer as given, though r²SCAN+rVV10 doesn't show it to stay at 150 or 250 or 350 °C.", "not_searched": ["No attack on the inhibitor was searched, since none of the usual sorts suits it and this precursor."], "whole_molecule": {"held_by": "no bond or hydrogen bond, going by distances", "shortest_distances_Å": {"its O to an inhibitor's H": 2.4}, "height_of_its_Ru_above_the_undisturbed_layer's_highest_heavy_atom_Å": 2.3, "bader_charge_of_the_bound_molecule_e": -0.02, "binding_energy_eV": {"r²SCAN+rVV10": -0.45, "rev-vdW-DF2": -0.33, "optB88-vdW": -0.55, "spread": "0.22 eV (49%)"}, "vibrations": "estimated", "desorption": {"log10_rate_constant_per_second": {"r²SCAN+rVV10": ["at once", "at once", "at once"], "rev-vdW-DF2": ["at once", "at once", "at once"], "optB88-vdW": [12.3, "at once", "at once"]}}}, "notes_on_the_results": {"doubts": ["The whole precursor binds more strongly once it has entered between the inhibitors, which is listed as a reaction."]}}, "ZnO": {"cell": "1.44 nm², with 200 atoms in the slab and its layer, 1×1 k-points and a cutoff of 540 eV", "doubts": ["Some of these results are doubtful; see the notes after them."], "not_searched": ["No attack on the inhibitor was searched, since none of the usual sorts suits it and this precursor.", "The clean face's reaction O–H* + Ru(tmm)(CO)₃ → O–Ru(CO)₃(tmm·H)* wasn't searched here."], "whole_molecule": {"held_by": "no bond or hydrogen bond, going by distances", "shortest_distances_Å": {"its C to an inhibitor's H": 2.74}, "height_of_its_Ru_above_the_undisturbed_layer's_highest_heavy_atom_Å": 3.9, "bader_charge_of_the_bound_molecule_e": -0.01, "binding_energy_eV": {"r²SCAN+rVV10": -0.38, "rev-vdW-DF2": -0.33, "optB88-vdW": -0.51, "HSE06-D3(BJ)": -0.41, "spread": "0.18 eV (47%)"}, "vibrations": "estimated", "desorption": {"log10_rate_constant_per_second": {"r²SCAN+rVV10": ["at once", "at once", "at once"], "rev-vdW-DF2": ["at once", "at once", "at once"], "optB88-vdW": [12.9, "at once", "at once"], "HSE06-D3(BJ)": ["at once", "at once", "at once"]}}}, "fastest_reaction_by_r²SCAN+rVV10_at_250_C": {"equation": "Ru(tmm)(CO)₃ → RuC₇H₆O₃*, with new covalent bonds", "doubts": ["Some of these results are doubtful; see the notes after them."], "sort": "a reaction in which the face's O–H bond parts", "lengths_at_its_top_Å": {"O–H, parting": 0.97, "C–O, forming": 1.91}, "reaction_energy_eV": {"r²SCAN+rVV10": 0.98, "rev-vdW-DF2": 1.28, "optB88-vdW": 1.1, "HSE06-D3(BJ)": 0.98, "spread": "0.30 eV (31%)"}, "vibrations": "estimated", "log10_prefactor_per_second_at_250_C": 11.8, "notes_on_the_results": {"doubts": ["By r²SCAN+rVV10 at 250 °C its product mostly falls back, so its rate rests on the assumed further step, and would be higher if that is quicker.", "Other bonds changed too, or an inhibitor was pushed up, and the energies include that."]}}, "notes_on_the_results": {"doubts": ["D3's coefficients for Ru switch near these structures, by a step of about 0.13 eV for each such atom, so HSE06-D3(BJ)'s values are less sure."]}}}, "precursor_on_a_layer_with_one_molecule_missing": {"Ru(0001)": {"note": "These take the layer as given, though r²SCAN+rVV10 doesn't show it to stay at 150 or 250 or 350 °C.", "not_searched": ["No further reaction was searched, since in the learned potential the precursor reacts freely with the face itself."], "whole_molecule": {"held_by": "bonding of its C to the face's Ru, bonding of its Ru to the face's Ru and bonding of its O to the face's Ru", "shortest_distances_Å": {"its Ru to the face's Ru": 2.62, "its C to the face's Ru": 1.95}, "height_of_its_Ru_above_the_undisturbed_layer's_highest_heavy_atom_Å": -2.3, "bader_charge_of_the_bound_molecule_e": -1.38, "binding_energy_eV": {"r²SCAN+rVV10": -3.9, "rev-vdW-DF2": -3.33, "optB88-vdW": -3.19, "spread": "0.71 eV (18%)"}, "vibrations": "estimated", "desorption": {"log10_prefactor_per_second_at_250_C": 19.0, "log10_rate_constant_per_second": {"r²SCAN+rVV10": [-27.3, -18.4, -12.4], "rev-vdW-DF2": [-20.4, -12.9, -7.8], "optB88-vdW": [-18.8, -11.6, -6.7], "spread": [8.5, 6.8, 5.7]}}}, "fastest_reaction_by_r²SCAN+rVV10_at_250_C": {"equation": "Ru(tmm)(CO)₃ → Ru(tmm)(CO)₂* + CO*", "doubts": ["Some of these results are doubtful; see the notes after them."], "sort": "scission of its Ru–CO bond", "reaction_energy_eV": {"r²SCAN+rVV10": -3.65, "rev-vdW-DF2": -2.98, "optB88-vdW": -2.99, "spread": "0.67 eV (18%)"}, "vibrations": "estimated", "notes_on_the_results": {"doubts": ["Its energy rises all the way to its products, with no transition state. By r²SCAN+rVV10 at 250 °C its product mostly falls back, so its rate rests on the assumed further step, and would be higher if that is quicker, as when its parts move apart on the metal or one of them desorbs."]}}}, "ZnO": {"cell": "1.44 nm², with 188 atoms in the slab and its layer, 1×1 k-points and a cutoff of 540 eV", "not_searched": ["No attack on the inhibitor was searched, since none of the usual sorts suits it and this precursor.", "The clean face's reaction O–H* + Ru(tmm)(CO)₃ → O–Ru(CO)₃(tmm·H)* wasn't searched here."], "whole_molecule": {"held_by": "hydrogen bonding of its O to the face's H", "shortest_distances_Å": {"its O to the face's H": 2.29}, "height_of_its_Ru_above_the_undisturbed_layer's_highest_heavy_atom_Å": 0.9, "bader_charge_of_the_bound_molecule_e": -0.04, "binding_energy_eV": {"r²SCAN+rVV10": -0.86, "rev-vdW-DF2": -0.67, "optB88-vdW": -0.99, "HSE06-D3(BJ)": -0.86, "ωB97M-V": -0.9, "spread": "0.32 eV (37%)"}, "vibrations": "estimated", "desorption": {"log10_prefactor_per_second_at_250_C": 17.6, "log10_rate_constant_per_second": {"r²SCAN+rVV10": [8.7, 10.4, 11.5], "rev-vdW-DF2": [11.0, 12.2, 13.1], "optB88-vdW": [7.1, 9.1, 10.4], "HSE06-D3(BJ)": [8.6, 10.4, 11.5], "ωB97M-V": [8.1, 10.0, 11.2], "spread": [3.9, 3.1, 2.7]}}}, "fastest_reaction_by_r²SCAN+rVV10_at_250_C": {"equation": "Ru(tmm)(CO)₃ → RuC₇H₆O₃*, with new covalent bonds, where the product has changes beyond this equation (1 C–H bond formed with the surface's H)", "doubts": ["Some of these results are doubtful; see the notes after them."], "sort": "a reaction in which the face's O–H bond parts", "lengths_at_its_top_Å": {"O–H, parting": 1.29, "C–O, forming": 1.36}, "reaction_energy_eV": {"r²SCAN+rVV10": -1.21, "rev-vdW-DF2": -0.9, "optB88-vdW": -1.23, "HSE06-D3(BJ)": -1.21, "ωB97M-V": -1.04, "spread": "0.33 eV (27%)"}, "vibrations": "calculated and estimated", "log10_prefactor_per_second_at_250_C": 11.9, "notes_on_the_results": {"doubts": ["By r²SCAN+rVV10 at 250 °C its product mostly falls back, so its rate rests on the assumed further step, and would be higher if that is quicker.", "Other bonds changed too, or an inhibitor was pushed up, and the energies include that."]}}}}, "comparison": {"about": "These are calculated steps on ideal slabs, and no forecast of whether or where a film grows, even where the methods agree. A rule that we built on such steps called 22 of 50 published cases of selective deposition rightly (44%), where always saying “no selectivity” gets 25. What follows comes from the same states as the rates above. The precursor's uptake is how often an empty site gains it for at least a second. Where the bound molecule stays that long, every collision is assumed to count, less any that a calculated saddle before that state turns back. Otherwise it's the collisions times the chance of its likeliest reaction that leaves its central atom there. It has a range where a product can fall back or carry that atom off, or where the whole molecule, if it ignored its neighbours, would fill most sites but leaves within a second, as the further step that uses that state up takes a second or no time. Where r²SCAN+rVV10 has a by-product leave within that second, its calculated exit is the further step, and gives no range. By our own criterion the inhibitor stays where a lone molecule takes the layer's form within 100 s at 100 Pa, and then can't return to the gas within a second. A form that loses an H to a metal, or an acidic one to a bare metallic nitride's N or a metal's adsorbed O (whose hop to the metal is assumed), stays instead unless it's over 0.2 eV uphill in free energy, with that H adsorbed or gone as H₂ at 0.1 Pa, and always where we lack the H's energy. The layer is then taken to be complete, unless heat removes one of its molecules, or takes one over the top of a scission on a metal (other than a β hydrogen's), within a second, which may only thin it, and the precursor then has no rate. Nor has it where a form that wouldn't last crosses such a top, or loses one of two fragments other than H, sooner than it returns to the gas. Otherwise, where no form stays the surface is taken to be clean, though a few molecules may still break there, and where only another form does, whose layer wasn't calculated, the precursor has no rate. A layer is full by our own cut-off on what a further molecule gains, and a missing molecule's site is as it was before the inhibitor came. Further bonds, cross-links and reactions of a molecule's leftover ligands are left out, and only a few sorts of loss were searched. A form that has given off a by-product is assumed not to return, though on a hydroxylated oxide it might, by taking a neighbouring OH's proton.", "the_inhibitor's_fate": {"Ru(0001)": {"note": "These leave out a possible way of decomposing, which wasn't searched.", "r²SCAN+rVV10": ["thins or decomposes", "thins or decomposes", "thins or decomposes"], "rev-vdW-DF2": ["thins or decomposes", "thins or decomposes", "thins or decomposes"], "optB88-vdW": ["thins or decomposes", "thins or decomposes", "thins or decomposes"]}, "ZnO": {"r²SCAN+rVV10": ["stays", "stays", "stays"], "rev-vdW-DF2": ["reacts too slowly to stay", "reacts too slowly to stay", "reacts too slowly to stay"], "optB88-vdW": ["stays", "stays", "stays"], "HSE06-D3(BJ)": ["stays", "stays", "stays"]}}, "log10_of_the_precursor's_uptake_on_Ru(0001)_over_that_on_ZnO": {"without the inhibitor": {"r²SCAN+rVV10": [2.9, 3.2, 3.4], "rev-vdW-DF2": [4.6, 4.6, 4.5], "optB88-vdW": [2.4, 2.8, 3.0], "spread": [2.2, 1.8, 1.5]}}, "at_250_C": {"the inhibitor": "By r²SCAN+rVV10, on Ru(0001) the inhibitor thins or decomposes, and on ZnO it stays. On Ru(0001) heat breaks up a better-held molecule of the layer in very roughly 10^-11 s (C₅H₁₄NSi* → CH₂* + C₄H₁₂NSi*, -0.7 eV), though its fragments may rejoin. What that leaves can differ from the calculated gap. On Ru(0001) H₂ removes a better-held molecule of the layer in about 10^-3 s (C₅H₁₄NSi* + H₂ → SiMe₃(NMe₂) + H*, +0.6 eV), which may only thin it, as it's crowded. What that leaves can differ from the calculated gap. On ZnO the layer is taken to form by a scission of Si–N and then the amine's leaving, whose barriers weren't all calculated. On ZnO no rate is given for the layer's loss by H₂. By rev-vdW-DF2, on ZnO it reacts too slowly to stay.", "without the inhibitor": "By r²SCAN+rVV10, on Ru(0001) the precursor binds by 4.2 eV and stays, and is assumed to be taken up at every collision, which is an upper limit, as any barrier on its way in is left out. On Ru(0001) its bound state already has a bond far longer than in the gas, and so is partly reacted. On ZnO the precursor is taken up by reacting (Ru(tmm)(CO)₃ → RuC₇H₆O₃*, with new covalent bonds, and then H₂O leaves to the gas, having formed from the face's own OH groups (one of its paths)), at about 10^1 s⁻¹. On ZnO part of that reaction's way has no calculated top, so the rate may be too high. Its calculated uptake is at least tenfold faster on Ru(0001) by all 3 methods. It's over 1 s⁻¹ on both by r²SCAN+rVV10 and optB88-vdW."}}}